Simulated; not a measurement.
{"formula": "LiCoO2", "space_group": "R-3m", "property": "the optical frequencies, with the atoms that move in each", "method": {"name": "lattice dynamics at Γ, starting from the crystal as relaxed in HSE06", "program": "our DFT code", "run_in": "HSE06", "as_run": ["Our DFT code calculated the vibrations at Γ by perturbation theory in HSE06, for the relaxed crystal."], "in_general": "The harmonic frequencies at the zone centre of the primitive cell are calculated in the ground state's own method and magnetic order, for a metal or an insulator. They leave out the longitudinal shift, anharmonicity and the rest of the zone, so they can't show that a crystal is stable. Against 15 or more crystals' measurements, r²SCAN's and HSE06's highest frequency was typically 2 or 3% off, more if soft. Our DFT code gives the force constants, or VASP the forces on displaced atoms, from which our own scripts take them. The scripts impose the crystal's symmetry and the acoustic sum rule, and find the modes."}, "notes": ["Our DFT code calculated the vibrations at Γ by perturbation theory in HSE06, for the relaxed crystal."], "structure": {"cell": {"a": 2.796, "c": 14.003}, "sites": [["Li", "3a", 0, 0, 0], ["Co", "3b", 0, 0, 0.5], ["O", "6c", 0, 0, 0.239]], "relaxed_in": "HSE06", "starting_structure": "a measured one from the Crystallography Open Database"}, "values": {"lowest_optical_vibration_at_Γ_in_cm⁻¹": 231, "highest_vibration_at_Γ_without_the_longitudinal_shift_in_cm⁻¹": 632}, "notes_on_the_results": {"notes": ["Optical vibrations at Γ in cm⁻¹, each with the element that has the largest share of its kinetic energy: 231 (×2, 93% Li), 402 (87% Li), 519 (×2, 100% O), 566 (×2, 65% O), 628 (100% O), 632 (55% O). In a polar crystal these are the transverse frequencies.", "Each element's frequency in cm⁻¹, if one of its atoms moved in every primitive cell, all in step, with the other atoms held, as a root mean square over sites and directions: Li 296, Co 359 and O 515. That leaves out the forces between an atom and its own copies, the nearest 2.8 Å away, so an atom that moved alone could be far faster. The root mean square of all the frequencies at Γ, with the three acoustic ones as zero, is 432 cm⁻¹."]}, "run_times": {"this_calculation": ["Our DFT code, HSE06 DFPT Γ-point phonons with their ground state (4 atoms, 500 k-points): 2.3 min on 16 vCPUs (Intel Xeon)."]}}